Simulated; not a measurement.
{"step": "Si• + HF → Si–F + H", "site": "a dangling bond on Si, backed by three O", "place": "4.3 Å into the amorphous SiO₂ from interface 2, strained Si₀.₇₅Ge₀.₂₅(110) under SiO₂", "stack": "SiO₂ on strained Si₀.₇₅Ge₀.₂₅(110)", "series": ["a molecule that passivates one dangling bond and frees an H atom (at H127, a dangling bond on Si, backed by three O) in a stack of SiO₂ on strained Si₀.₇₅Ge₀.₂₅(110), by the molecule", "the step X• + HF → X–F + H (X is the site's own atom), at the dangling bonds in a stack of SiO₂ on strained Si₀.₇₅Ge₀.₂₅(110)", "X• + HF → X–F + H (X is the site's own atom), at the dangling bond that H127 leaves in a stack of SiO₂ on Si(110), and in stacks of the same bonding, by the channel's share of Ge"], "model": "The clean cell has 231 atoms and is 10.9 × 11.5 Å in the plane. It repeats 19 Å of Si₀.₇₅Ge₀.₂₅ and 12 Å of amorphous SiO₂, with no vacuum. In the plane the Si₀.₇₅Ge₀.₂₅ has r²SCAN's lattice constant of Si (a = 5.444 Å). The alloy has its share of Ge in each plane, at random, but its atoms that bond to the film's anions are all Si, and so are those that bear H. Its band edges are those of a 16-atom cell, which in r²SCAN lay within 0.06 eV (about 10% of the gap) of the mean of six random 64-atom ones. The film is one small, fully bonded network of about 2.3 g/cm³, which stands in for the glass. The channel's atoms with one, two and three bonds to O number 10, 1 and 0 at interface 1, and 10, 0 and 0 at interface 2. The cell has the bonds of a model of SiO₂ on Si(110). That is one of 48 networks that were annealed by switching bonds under a model of springs, with six H atoms on chosen sorts of site. The learned potential PET-MAD relaxed the lowest, and r²SCAN chose among eight for a low energy, a clean gap, a small field in the channel and a usual density. The cell was aged until 47 anneals and pushes with PET-MAD proposed nothing that r²SCAN put 0.01 eV lower. r²SCAN then relaxed its atoms and its period. A real interface has many local structures, and this is only one.", "method": "Plane-wave PAW DFT in our DFT code, with waves that fade out about a cutoff of 510 eV and end at 561, the one k-point (¼, ¼, ¼) and 0.01 eV of Gaussian smearing. A model of springs sketched routes for this step, with its possible partners and the sides from which they meet. A learned potential followed those, and proposed 3 routes. The meta-GGA r²SCAN took a single point at each one's top, and relaxed the ends of each, with all atoms free in a fixed lattice. It ran a climbing-image nudged elastic band of five inner images on 3 of them, and the one with about the lowest top is given, with a preference for the named bonds and for low ends. The screened hybrid HSE06 then relaxed that route's ends and band again. The values in the double range-separated hybrid HISS and the long-range corrected hybrid LC-ωPBE are single points on HSE06's structures. The values in r²SCAN+rVV10 and the GGA RPBE are single points on r²SCAN's structures. The periodic images of each stage's fitted dipole are removed by this study's own model of layered dielectrics. Every functional's start, top and end were solved with a search for lower electronic states. This is one step at one site of one model, and another mechanism can be lower. The energies have no vibrations, tunnelling or temperature.", "known_errors": "Against 10 measured activation energies of H₂'s reaction with dangling bonds and of the H's loss, with zero-point terms, HSE06 was 0.35 eV off on average (16% of their size). That missed our marks, but beat predicting no change between like cases. The others' mean misses were: HISS 0.36 eV (17%), r²SCAN 0.39 eV (18%). At the Si and Ge of a channel, its barriers counted from H₂ in the gas were on average 0.33 eV too low (21%), and its energies to free an H atom 0.48 eV too high (18%). Some of the measured barriers count from H₂ dissolved in the oxide, which could move that first error by 0.1 eV (6%) either way. Those are all in Si, SiGe, SiC or SiO₂, and no other material's, passivant's or step's energy was checked. In 162 cases drawn at random, a wider search from another seed found a top over 0.1 eV lower in r²SCAN for 11, by up to 1.05 eV (65% of its barrier). In 124 cases, VASP's r²SCAN barrier on the same structures differed by 0.01 eV on average (0.9%). A site alone was relaxed once from the clean stack's structure, with no search for lower forms. ", "conventions": "The reaction energy is the end's less the start's. Each is this route's own local minimum, with the reactants or the products side by side, and their lowest form can lie well under it. Atoms keep their numbers in the clean stack, but for added ones and the site's own H, which follow those, and z runs across the layers. Each near atom is given in one periodic image, so a bond may cross the cell's edge. An IAO charge is an atom's charge in our DFT code's intrinsic atomic orbitals.", "bonds_in_HSE06": {"broken": ["F232–H233"], "formed": ["Si126–F232"]}, "barrier_eV": {"HSE06": 0.8, "HISS": 0.88, "LC-ωPBE": 0.78, "r²SCAN": 0.72, "r²SCAN+rVV10": 0.73, "RPBE": 0.68}, "reverse_barrier_eV": {"HSE06": 1.73, "HISS": 1.94, "LC-ωPBE": 1.79, "r²SCAN": 1.68, "r²SCAN+rVV10": 1.69, "RPBE": 1.44}, "reaction_energy_eV": {"HSE06": -0.93, "HISS": -1.06, "LC-ωPBE": -1.01, "r²SCAN": -0.96, "r²SCAN+rVV10": -0.96, "RPBE": -0.76}, "eV over the neutral dangling bond alone and HF in the gas": {"start": {"HSE06": 0.08, "HISS": 0.04, "LC-ωPBE": 0.09, "r²SCAN": -0.1, "r²SCAN+rVV10": -0.25, "RPBE": 0.43}, "top": {"HSE06": 0.88, "HISS": 0.92, "LC-ωPBE": 0.87, "r²SCAN": 0.62, "r²SCAN+rVV10": 0.47, "RPBE": 1.11}, "end": {"HSE06": -0.85, "HISS": -1.02, "LC-ωPBE": -0.92, "r²SCAN": -1.06, "r²SCAN+rVV10": -1.21, "RPBE": -0.33}}, "eV over the neutral passivated site alone and a free H atom": {"start": {"HSE06": 1.05, "HISS": 1.16, "LC-ωPBE": 1.13, "r²SCAN": 0.93, "r²SCAN+rVV10": 0.85, "RPBE": 1.01}, "top": {"HSE06": 1.84, "HISS": 2.04, "LC-ωPBE": 1.91, "r²SCAN": 1.65, "r²SCAN+rVV10": 1.57, "RPBE": 1.68}, "end": {"HSE06": 0.12, "HISS": 0.1, "LC-ωPBE": 0.11, "r²SCAN": -0.03, "r²SCAN+rVV10": -0.11, "RPBE": 0.24}}, "reaction_energy_between_the_separated_parts_eV": {"HSE06": -0.96, "HISS": -1.12, "LC-ωPBE": -1.04, "r²SCAN": -1.03, "r²SCAN+rVV10": -1.1, "RPBE": -0.58}, "agreement_of_the_functionals": {"spread_of_the_barrier": "0.20 eV, or 25% of HSE06's barrier", "all_give_the_reaction_energy_one_sign": true}, "paths": {"HSE06": {"distance_along_it_angstrom": [0.0, 1.13, 2.11, 3.25, 4.75, 6.2, 7.13], "uncorrected_energy_eV": [0.0, 0.21, 0.8, -0.15, -0.71, -0.87, -0.93], "lengths_angstrom": {"Si126–F232": [2.62, 2.66, 2.04, 1.6, 1.57, 1.57, 1.57], "F232–H233": [0.94, 0.93, 1.22, 1.95, 2.32, 2.95, 3.54]}}, "r²SCAN": {"distance_along_it_angstrom": [0.0, 1.07, 2.09, 3.38, 4.62, 6.09, 7.52], "uncorrected_energy_eV": [0.0, 0.17, 0.72, -0.3, -0.74, -0.88, -0.96], "lengths_angstrom": {"Si126–F232": [2.62, 2.73, 2.07, 1.6, 1.58, 1.57, 1.57], "F232–H233": [0.94, 0.94, 1.23, 2.01, 2.23, 2.56, 3.47]}}}, "hydrogen's_vibrations_in_r²SCAN": {"moving_atoms_with_all_others_held": ["H233"], "harmonic_modes_per_cm": {"start": [608, 683, 3492], "top": ["482i", 499, 1489], "end": [234, 280, 329]}, "zero_point_energy_to_add_eV": {"barrier": {"H": -0.173, "D": -0.123}, "reverse_barrier": {"H": 0.071, "D": 0.05}, "reaction_energy": {"H": -0.244, "D": -0.173}}}, "rates": {"about": "Estimates as (kT/h) exp(−barrier/kT), with any zero-point term above, and with no entropy or tunnelling. They are for atoms that already lie as at that end, so the supply of a reactant isn't in them. A barrier under 0.15 eV has none, nor has a path with no top between its ends, or an end that is held or that lies over a dip. The isotope ratio is from the harmonic partition functions of the modes above. An error of 0.1 eV is a factor of 18 at 125 °C, and of 6 at 400 °C.", "forward at 125 °C": {"log10_per_second": {"HSE06": 5.0, "HISS": 4.0, "LC-ωPBE": 5.2, "r²SCAN": 6.0, "r²SCAN+rVV10": 5.9, "RPBE": 6.5}, "spread_in_decades": 2.5, "rate_over_that_with_D_for_every_moving_H": 4.6}, "forward at 400 °C": {"log10_per_second": {"HSE06": 8.5, "HISS": 7.9, "LC-ωPBE": 8.6, "r²SCAN": 9.1, "r²SCAN+rVV10": 9.0, "RPBE": 9.4}, "spread_in_decades": 1.5, "rate_over_that_with_D_for_every_moving_H": 2.6}, "reverse at 125 °C": {"log10_per_second": {"HSE06": -9.9, "HISS": -12.5, "LC-ωPBE": -10.6, "r²SCAN": -9.2, "r²SCAN+rVV10": -9.4, "RPBE": -6.2}, "spread_in_decades": 6.3, "rate_over_that_with_D_for_every_moving_H": 0.9}, "reverse at 400 °C": {"log10_per_second": {"HSE06": -0.3, "HISS": -1.9, "LC-ωPBE": -0.8, "r²SCAN": 0.0, "r²SCAN+rVV10": 0.0, "RPBE": 1.8}, "spread_in_decades": 3.7, "rate_over_that_with_D_for_every_moving_H": 1.2}}, "electrons_in_HSE06": {"gap of Si₀.₇₅Ge₀.₂₅, eV": 0.9, "start": {"iao_charges": {"F232": -0.49, "H233": 0.46, "Si126": 1.4}, "hirshfeld_spins": {"Si126": 0.66}, "localised orbitals over the valence edge of Si₀.₇₅Ge₀.₂₅": [{"eV": -0.57, "spin": "up", "filling": 1.0, "largest_shares": {"Si126": 0.58, "O172": 0.1, "O204": 0.09}}]}, "top": {"iao_charges": {"F232": -0.46, "H233": 0.19, "Si126": 1.64}, "hirshfeld_spins": {"F232": 0.33, "Si126": 0.29, "H233": 0.21, "O172": 0.07}, "localised orbitals over the valence edge of Si₀.₇₅Ge₀.₂₅": [{"eV": -1.59, "spin": "up", "filling": 1.0, "largest_shares": {"H233": 0.33, "F232": 0.23, "Si126": 0.12, "O172": 0.08}}, {"eV": 1.87, "spin": "down", "filling": 0.0, "largest_shares": {"H233": 0.24, "F232": 0.18, "Si126": 0.11, "O172": 0.05}}]}, "end": {"iao_charges": {"F232": -0.54, "H233": 0.0, "Si126": 1.91}, "hirshfeld_spins": {"H233": 0.8}, "localised orbitals over the valence edge of Si₀.₇₅Ge₀.₂₅": [{"eV": -2.61, "spin": "up", "filling": 1.0, "largest_shares": {"H233": 0.38}}]}}, "ends_in_HSE06": {"start": [{"atom": "F232", "bonds_angstrom": {"H233": 0.938}}, {"atom": "H233", "bonds_angstrom": {"F232": 0.938}}, {"atom": "Si126", "bonds_angstrom": {"O208": 1.604, "O172": 1.628, "O204": 1.644}, "bond_angles_degrees": [102.9, 106.6, 109.7]}], "end": [{"atom": "F232", "bonds_angstrom": {"Si126": 1.569}}, {"atom": "H233", "bonds_angstrom": {}}, {"atom": "Si126", "bonds_angstrom": {"F232": 1.569, "O208": 1.583, "O172": 1.599, "O204": 1.613}, "bond_angles_degrees": [108.2, 108.2, 108.9, 109.7, 110.0, 111.8]}]}, "near_atoms_in_HSE06_angstrom": {"start": {"H233": [-1.13, 0.64, -1.22], "F232": [-1.25, -0.28, -1.11], "Si126": [0.41, -1.54, 0.48], "O172": [1.15, -1.65, 1.92], "O204": [1.21, -2.45, -0.63], "O208": [-1.0, -2.28, 0.74], "O164": [1.76, 1.9, 1.03], "O206": [-1.09, 2.29, -1.61], "O194": [0.68, -1.28, -2.89], "Si139": [0.85, -2.69, -2.18], "O162": [-3.14, 1.82, -0.09], "O180": [0.21, 1.12, -3.64], "Si132": [1.33, -0.05, -3.64], "O190": [2.63, 0.42, -2.85], "Si143": [2.61, -1.67, 2.54], "Si158": [-2.52, 2.92, -1.08], "Si141": [-0.32, 2.51, -3.06], "Si147": [-2.29, -3.19, 0.72], "O212": [3.52, -0.45, 1.98], "O215": [-3.44, -2.38, -0.08], "O201": [3.74, 1.65, -0.83], "O210": [-0.55, -3.49, -2.34], "O167": [-3.81, -0.65, -2.13], "Si140": [-4.0, -2.16, -1.59], "Si138": [3.81, 1.43, -2.44], "O199": [3.37, -3.04, 2.14], "O211": [-4.99, 0.41, 1.21], "O223": [-3.3, 1.2, -4.01], "Si152": [5.09, -0.34, 2.38], "O128": [5.3, -2.43, -1.68], "H129": [4.92, -3.31, -1.67]}, "top, those over 0.1 Å from the start": {"H233": [0.0, 0.0, 0.0], "F232": [-0.82, -0.45, -0.78], "O172": [1.16, -1.49, 1.84], "O208": [-0.96, -2.42, 0.9], "O206": [-1.03, 2.39, -1.6], "O167": [-3.69, -0.64, -2.14], "H129": [4.96, -3.22, -1.75]}, "end, those over 0.1 Å from the start": {"H233": [3.58, -1.2, -0.57], "F232": [0.22, -0.17, -0.19], "Si126": [0.39, -1.62, 0.39], "O172": [1.14, -1.52, 1.8], "O208": [-1.05, -2.23, 0.64], "O206": [-1.04, 2.39, -1.57], "O167": [-3.71, -0.68, -2.15], "O128": [5.34, -2.46, -1.82], "H129": [4.98, -3.35, -1.88]}}, "other_routes_in_r²SCAN": ["Its top lies 0.01 eV over the given one's.", "Its top lies 0.07 eV over the given one's."], "in_a_second_code_eV": {"about": "r²SCAN single points on the same structures, over the start and uncorrected.", "VASP 6.6.1": {"top": 0.73, "end": -0.95}, "our DFT code": {"top": 0.72, "end": -0.96}}, "run_times": ["r²SCAN relaxation in our DFT code (231 atoms): 51 s on 16 vCPUs (AMD EPYC).", "r²SCAN single point with a search for lower states in our DFT code, 6 runs (230 to 232 atoms): 155 to 254 s each on 16 vCPUs (AMD EPYC, Intel Xeon).", "searches for saddles and their ends with a learned potential, and not DFT (232 atoms): 72 s on one shared H100.", "r²SCAN single point in our DFT code, 3 runs (232 atoms): 92 to 111 s each on 16 vCPUs (AMD EPYC).", "r²SCAN relaxation of a reaction's end in our DFT code, 8 runs (230 to 232 atoms): 98 to 443 s each on 16 vCPUs (AMD EPYC).", "r²SCAN elastic band in our DFT code, 3 runs (232 atoms): 1,804 to 6,098 s each on 32 vCPUs (AMD EPYC).", "HSE06 relaxation in our DFT code (231 atoms): 279 s on 16 vCPUs (AMD EPYC).", "HSE06 single point with a search for lower states in our DFT code, 4 runs (230 to 232 atoms): 30 to 44 s each on one H200.", "HSE06 relaxation of a reaction's end in our DFT code (232 atoms): 22 s on one H100.", "HSE06 relaxation of a reaction's end in our DFT code, 3 runs (230 to 232 atoms): 15 to 20 s each on one H200.", "HSE06 elastic band in our DFT code (232 atoms): 222 s on one H200.", "HSE06 single point with a search for lower states in our DFT code, 2 runs (231 to 232 atoms): 36 to 38 s each on one H100.", "HISS single point with a search for lower states in our DFT code, 4 runs (230 to 232 atoms): 51 to 73 s each on one H100.", "HISS single point with a search for lower states in our DFT code, 2 runs (231 to 232 atoms): 48 to 54 s each on one H200.", "RPBE single point with a search for lower states in our DFT code, 6 runs (230 to 232 atoms): 116 to 233 s each on 16 vCPUs (AMD EPYC).", "r²SCAN+rVV10 single point with a search for lower states in our DFT code, 6 runs (230 to 232 atoms): 125 to 298 s each on 16 vCPUs (AMD EPYC).", "LC-ωPBE single point with a search for lower states in our DFT code, 5 runs (230 to 232 atoms): 68 to 93 s each on one H200.", "LC-ωPBE single point with a search for lower states in our DFT code (231 atoms): 79 s on one H100.", "r²SCAN displacements of hydrogen in our DFT code, 3 runs (232 atoms): 350 to 613 s each on 16 vCPUs (AMD EPYC)."]}